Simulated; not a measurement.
{"formula": "La2Nb3Si4", "space_group": "P2_1/c", "property": "plasma frequency and Fermi velocity", "method": {"name": "r²SCAN", "program": "The DFT code and BoltzTraP2 26.3.1", "known_error": "In our tests on 28 metals, its plasma frequencies missed the measured ones by 13% in the median and were mostly too high, most of all in the magnets Fe and FeSn, at 1.7 and 2.6 times the measured."}, "notes": ["BoltzTraP2 interpolated the bands from 472 irreducible k-points. The sums over the Fermi surface are at 300 K, without spin–orbit coupling. The plasma frequency is Drude's, unscreened. All electrons are taken to have one mean free path λ, which isn't calculated. Correlations that make electrons heavier are left out."], "structure": {"cell": {"a": 7.234, "b": 7.231, "c": 7.101, "beta": 108.73}, "sites": [["La", "4e", 0.3187, 0.1642, 0.4361], ["Nb", "2a", 0, 0, 0], ["Nb", "4e", 0.2349, 0.6735, 0.2503], ["Si", "4e", 0.0024, 0.1261, 0.6271], ["Si", "4e", 0.4049, 0.5451, 0.6185]], "relaxed_in": "r²SCAN", "starting_structure": "a calculated one from the Alexandria database"}, "values": {"plasma_frequency_eV": 2.12, "rms_fermi_velocity_1e5_m_per_s": 2.46, "resistivity_times_mean_free_path_1e-16_ohm_m2": 29.0, "lowest_plasma_frequency_eV": 1.74, "highest_plasma_frequency_eV": 2.36, "resistivity_times_mean_free_path_along_best_axis_1e-16_ohm_m2": 24.7, "resistivity_times_mean_free_path_along_worst_axis_1e-16_ohm_m2": 42.2}, "ground_state": {"method": "r²SCAN", "program": "dft", "energy_above_hull_meV_per_atom": 61, "magnetic_order": "none"}, "notes_on_the_results": {"notes": ["The plasma frequency is 2.36 eV at 6° from [10−1], 2.22 along b and 1.74 at 7° from [101], with a root mean square of 2.12. On their own k-mesh, these sums have 0.56 states per eV and atom at the Fermi level.", "The resistivity times λ is 24.7 × 10⁻¹⁶ Ω m² along b, 25.5 at 7° from [10−1] and 42.2 at 8° from [101], with a harmonic mean of 29.0."]}, "run_times": {"this_property": ["r²SCAN single point with band energies, 5 runs (18 atoms, 150 k-points): from 20 s (bands at 75 k-points) to 37 s (bands at 320 k-points) on 16 vCPUs (AMD EPYC), summing to 2.5 min.", "BoltzTraP2, band interpolation and Boltzmann transport, 3 runs (18 atoms, 8 bands): from 3 s (75 irreducible k-points) to 4 s (472 irreducible k-points) on 4 vCPUs (AMD EPYC), summing to 10 s.", "Together these used 41 vCPU-minutes."]}}